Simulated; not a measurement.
{"formula": "Cs4Bi2O5", "space_group": "Cm", "property": "spin–orbit splittings at the band edges", "method": {"name": "r²SCAN with spin–orbit coupling", "program": "dft", "known_error": "In our tests on 11 semiconductors with no atom heavier than tellurium, r²SCAN's split-off energies were typically 5% under the measured ones (in Carrier and Wei, arXiv:cond-mat/0403409), while its gaps are usually too narrow, and its spin splittings have had only one test against measurement (Sakano et al., arXiv:1205.3005)."}, "notes": ["The bands, and so the gap, were made self-consistent with spin–orbit coupling, with no atom moved.", "The ground state's gap with the coupling is from another run, whose band edges were sought in another way.", "Coordinates of k are in the reciprocal axes of the conventional cell.", "The remaining notes are on the crystal's structure and ground state.", "Without spin–orbit coupling, a wide gap in r²SCAN+rVV10 of an oxide of Bi is typically within about 10% of the measured edge of absorption."], "values": {"r²SCAN_gap_without_the_coupling_eV": 3.22, "r²SCAN_gap_with_the_coupling_eV": 3.12, "valence_top_at": "near k = (0.29, 0.43, −0.46)", "conduction_bottom_at": "near k = (0.4, 0.33, −0.48)", "valence_spin_splitting_meV": 7, "conduction_spin_splitting_meV": 94, "conduction_spin_splitting_coefficient_α_eV_Å": 0.42}, "structure": {"cell": {"a": 10.449, "b": 6.966, "c": 8.296, "beta": 99.58}, "sites": [["Cs", "2a", 0, 0, 0], ["Cs", "2a", 0.0148, 0, 0.5197], ["Cs", "2a", 0.3318, 0, 0.3596], ["Cs", "2a", 0.6608, 0, 0.6415], ["Bi", "2a", 0.3617, 0, 0.8469], ["Bi", "2a", 0.6626, 0, 0.1901], ["O", "2a", 0.5621, 0, 0.9482], ["O", "4b", 0.072, 0.2776, 0.2812], ["O", "4b", 0.3747, 0.2191, 0.6907]], "relaxed_in": "r²SCAN+rVV10", "starting_structure": "a calculated one from the Open Quantum Materials Database"}, "ground_state": {"method": "r²SCAN+rVV10", "program": "dft", "energy_above_hull_meV_per_atom": 28, "magnetic_order": "none"}, "notes_on_the_results": {"notes": ["Without the coupling, neither edge is a threefold level that lies clear of the other bands, so no split-off energy is given.", "Spins at the valence edge: the band's two branches lie 7.2 meV apart. The edge lies 0.140 Å⁻¹ from the zone-boundary point k = (0.5, 0.5, −0.5), where time reversal makes them meet, and 4.5 meV higher than the band there. Near that point they part by 2αk, with α of 0.06 eV Å roughly along [0 1 2], under 0.05 along [2 3 −1], and next to nothing at right angles to both. But the edge lies in a direction in which they part far less, so it has been moved by something else, and no linear coefficient describes it.", "Spins at the conduction edge: the band's two branches lie 94 meV apart. The edge lies 0.169 Å⁻¹ from the zone-boundary point k = (0.5, 0.5, −0.5), where time reversal makes them meet, and 41 meV lower than the band there. Near that point they part by 2αk, with a linear coefficient α of 0.42 eV Å roughly along [1 1 0], 0.12 along [1 −3 −1], and next to nothing at right angles to both. The spins keep mostly to one axis, along [3 1 −3]. Their component along it makes up 93% of their squared length, with each direction of k weighted by its splitting squared. Rashba's pattern makes up 16% of the spins' squared length, with the same weights."]}, "run_times": {"this_property": ["r²SCAN single point, 2 runs (11 atoms): 18 s (36 k-points) and 41 s (144 k-points) on 4 vCPUs (Intel Xeon).", "r²SCAN single point with band energies (11 atoms, 36 k-points, bands at 79 k-points): 14 s on 16 vCPUs (Intel Xeon).", "r²SCAN single point with band energies (11 atoms, 36 k-points, bands at 8 k-points): 20 s on 4 vCPUs (Intel Xeon).", "r²SCAN+SOC single point with band energies (11 atoms, 36 k-points, with a search for the band edges over many further k-points): 90 s on 16 vCPUs (Intel Xeon).", "Together these used 33 vCPU-minutes."]}}